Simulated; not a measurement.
{"title": "A matched pair for the selective deposition of Mo: MoCl₅, with PhPO₃H₂ as the inhibitor, on TiN(100) and on Al₂O₃", "precursor": "MoCl₅ [molybdenum pentachloride]", "inhibitor": "PhPO₃H₂ [phenylphosphonic acid]", "series": ["Selective deposition: MoCl₅ [molybdenum pentachloride], after each inhibitor, on two surfaces. The first is bare TiN(100), and the second is amorphous Al₂O₃ with 7.2 OH per nm²"], "method": "Plane-wave PAW DFT, on periodic slabs. Learned potentials quenched any glass and proposed the poses and paths, and r²SCAN+rVV10 refined the lowest, so it gives the structures, bond lengths and charges. The other functionals' energies are single points on those structures, with hybrids only where the slab has a gap. A lower pose or path may exist, and only a few sorts of first reaction were searched. On a layer those were up to three sorts at what is left of the surface, and one attack on the inhibitor.", "known_errors": "Such calculations failed our test of whether they predict a measured selectivity. A kinetic rule, which we fixed beforehand, turned their energies into a call of growth on one surface, on the other, or with no selectivity. It was right for 22 of 50 published cases (44%), where always saying “no selectivity” is right for 25. Of the 25 selective cases it got 6 and had 3 backwards, and it called 9 of the other 25 selective. Where all the functionals agreed it was right for 19 of 38. On 24 further cases it got 11, as does that same guess. This tests the slabs, the energies and that rule together, and says nothing of any one energy's accuracy. The simpler comparisons of rates that are given here weren't tested themselves, and neither they nor the methods' agreement should be read as a forecast of whether or where a film grows. Each surface is one small, ideal patch, which is taken to stay as it is. A rate is that of the most reactive site that was found, however scarce, so a face with few such sites can seem as reactive as one with many. Steps, grain boundaries, dirt, later reactions, the precursor's decomposition in the gas and the growth of nuclei are left out, so a ratio of first steps' rates isn't a film's selectivity. This method's transition states missed our check against measurements: r²SCAN+rVV10 put 18 of 19, mostly of small molecules on silicon and metals, lower against the gas than experiments do, and was off by 0.38 eV on average (76% of their mean size, or 3.7 decades in a rate at 250 °C), and rev-vdW-DF2 by 0.30 eV (59%). A second check judged r²SCAN+rVV10's mean errors by pass marks that we fixed beforehand. Its measurements are mostly of small molecules, and its desorptions mostly of weakly bound ones, near 200 K. The 55 free-energy barriers to desorption from metals were 22% off, mostly too high, which passes, but is no better than guessing one value for all (rev-vdW-DF2 was 30% off, mostly too low, and misses). Without Au and Ag r²SCAN+rVV10's error is 32%, which would miss. The 31 on bare oxides and graphite were 18% off, which passes (rev-vdW-DF2 was 29% off, and misses). The 20 prefactors of desorption were 1.5 decades off, mostly too high, which only just passes, but is no better than guessing one value for all. The 16 free-energy barriers to a first reaction on metals were 26% off, mostly too low, which misses (rev-vdW-DF2 was 26% off, mostly too low, and misses). The 14 free-energy barriers to a layer's decomposition on metals were 51% off, mostly too high, which misses, and is no better than guessing one value for all (rev-vdW-DF2 was 50% off, and misses). The worst was four times too high, in a perfect layer that left its fragments no free site, and 3 more layers gave no value. The 10 chances that a precursor reacts at a collision were 4.2 decades off, too high in 8, which misses, and is no better than guessing one value for all (rev-vdW-DF2 was 4.0 decades off, too high in 8, and misses). About half of those references are our estimates from the dose that saturates a face, whereas the calculation is for its best site. The 12 chances that H₂ or CH₄ reacts at a collision with a metal were 1.6 decades off, too high in 12, which passes (rev-vdW-DF2 was 1.0 decades off, too high in 10, and passes). The 43 full layers' densities were 27% off, which misses. On metals the outcome was right for 42 of 43 molecules that react on heating, and 18 of 27 that leave whole, which misses. Another 5 of its slowest cases hadn't ended. No rate was checked for a precursor of Mo, Ru or Hf, on a native oxide, or for any precursor on a layer. The Al₂O₃ slab isn't in its lowest form. The values here count from the slab as it was prepared, unless they say otherwise.", "definitions": "Energies are electronic ones, in eV, with no zero-point term. A binding energy, a top and a reaction energy count from the surface and the molecule apart, and are negative where they lie lower. A reaction's top is its highest saddle, or what stands in for one, and its products may lie higher still. Its barrier is that top above the whole molecule's bound state, as it's given. No barrier was searched between that state and the gas or a path's start, so the desorption barrier is taken as the binding's size. A reaction's values are those of the site where its path was followed, and its product may lie lower at another. A table of the fastest reaction's rates takes each method's own fastest at each temperature. But on a layer each reaction's way in from the gas was followed too, and gives the top where it's the harder step. A layer's loss counts from the intact layer, with any co-reactant apart. It's that of one of the better-held molecules, so a weaker one may go sooner, and the last ones later. A method that has no value for it is given r²SCAN+rVV10's in the fates. Those and the uptakes are a freshly dosed layer's, before any co-reactant. A star marks what is bound to the surface, and ·H a molecule or ligand that has taken up a hydrogen.", "rates": {"about": "Rates are by transition-state theory, from each named method's energies on r²SCAN+rVV10's structures, with a value for each temperature. The spread is the range of the methods' logarithms. rev-vdW-DF2 and optB88-vdW are close kin, so their agreement shows little. Gases are ideal, with their translation, rigid rotation, symmetry number and spin. Calculated vibrations are r²SCAN+rVV10's harmonic ones, of the whole molecule and of the surface's light atoms that it engages. A small imaginary one counts as real, and any under 50 cm⁻¹ is raised to that. Vibrations from the clean face are r²SCAN+rVV10's harmonic ones for the same sort of state without the inhibitor, so they leave out any entropy that crowding takes. Estimated vibrations come from a rule of ours, which turns a gas's rigid motions into soft vibrations and is fitted to calculated ones, so their prefactors are only typical ones. On 919 calculated states, most of them outside that fit, it misses the free energy's thermal part by 12% on average (about 13-fold in a rate at 280 °C), and by far more with bulky ligands, so it's shifted to match a like calculated state where there is one. Every site is taken to cover 0.2 nm², to match the calculated one, to ignore its neighbours and to trap each molecule that strikes it while it's empty. Desorption follows from that by detailed balance. “At once” marks a constant over kT/h, about 10¹³ s⁻¹, where this theory fails and no spread is given. A reaction's rate is how fast an unreacted site is converted for good, if that were its only reaction. A product can fall back until its by-product leaves, or until a further step uses it up, which is assumed to take a second. Only the time that a site spends unreacted is counted, so a rate can exceed that step's. A reaction with no barrier, whose product lies below the bound molecule, is taken straight from the gas, with no wait as that molecule, so its rate is an upper limit. A layer's group that leaves as a molecule counts as lost only once it's in the gas. An H atom that splits off an arriving molecule on a metal is assumed not to return. The rate includes the wait for a molecule, so it can't exceed the collisions, and methods that all reach that limit may still differ on the barrier. Tunnelling, other conformers and a weakly bound molecule's free gliding are left out, so the spread isn't the whole error. These are single steps on an ideal face, and not rates of growth.", "celsius": [250, 400, 550], "pressures_Pa": {"inhibitor": 100}}, "surfaces": {"TiN(100)": {"is": "bare TiN(100)", "work_function_eV": {"r²SCAN+rVV10": 2.79}}, "Al₂O₃": {"is": "amorphous Al₂O₃ with 7.2 OH per nm²", "note": "This is one patch of 1.1 nm² of one glass, whose sites differ from each other and from other patches'.", "its_form_here": "These are the values of another form of the surface, 0.15 eV below the prepared one in r²SCAN+rVV10, to which it relaxed once a molecule was taken off.", "slab's_band_edges_from_the_vacuum_eV": {"r²SCAN+rVV10": {"highest_filled": -6.02, "lowest_empty": -1.62}, "HSE06-D3(BJ)": {"highest_filled": -6.81, "lowest_empty": -1.44}}}}, "precursor_on_the_clean_surfaces": {"TiN(100)": {"cell": "1.16 nm², 104 atoms before the gas, 3×3 k-points and 510 eV", "whole_molecule": {"held_by": "4 bonds between its Cl and the face's Ti and 1 bond between its Mo and the face's N", "shortest_distances_Å": {"its Cl to the face's Ti": 2.42, "its Mo to the face's N": 2.23}, "its_most_stretched_bond": "Mo–Cl, by 10%", "bader_charge_of_the_bound_molecule_e": -1.43, "binding_energy_eV": {"r²SCAN+rVV10": -6.57, "rev-vdW-DF2": -5.69, "optB88-vdW": -5.89, "spread": "0.88 eV (13%)"}, "vibrations": "calculated", "desorption": {"log10_prefactor_per_second_at_400_C": 18.9, "log10_rate_constant_per_second": {"r²SCAN+rVV10": [-43.1, -29.3, -20.5], "rev-vdW-DF2": [-34.6, -22.7, -15.1], "optB88-vdW": [-36.6, -24.2, -16.4], "spread": [8.5, 6.6, 5.4]}}}, "fastest_reaction_by_r²SCAN+rVV10_at_400_C": {"equation": "MoCl₅ → MoCl₄* + Cl*", "doubts": ["Some of these results are doubtful; see the notes after them."], "sort": "scission of its Mo–Cl bond", "lengths_at_its_top_Å": {"Mo–Cl, parting": 3.46}, "bader_charge_of_the_gas's_atoms_at_its_end_e": -1.78, "reaction_energy_eV": {"r²SCAN+rVV10": -6.79, "rev-vdW-DF2": -5.97, "optB88-vdW": -6.19, "spread": "0.82 eV (12%)"}, "vibrations": "calculated", "log10_prefactor_per_second_at_400_C": 12.8, "notes_on_the_results": {"doubts": ["By r²SCAN+rVV10 at 400 °C its product mostly falls back, so its rate rests on the assumed further step, and would be higher if that is quicker."]}}}}, "inhibitor_on_the_clean_surfaces": {"TiN(100)": {"cell": "1.16 nm², 104 atoms before the gas, 3×3 k-points and 540 eV", "whole_molecule": {"held_by": "1 bond between its O and the face's Ti, 3 bonds between its C and the face's Ti and 1 hydrogen bond between its H and the face's N", "shortest_distances_Å": {"its O to the face's Ti": 2.12, "its C to the face's Ti": 2.33, "its H to the face's N": 1.84}, "its_most_stretched_bond": "C–C, by 7%", "bader_charge_of_the_bound_molecule_e": -1.15, "binding_energy_eV": {"r²SCAN+rVV10": -2.18, "rev-vdW-DF2": -1.68, "optB88-vdW": -1.86, "spread": "0.50 eV (23%)"}, "vibrations": "calculated", "desorption": {"log10_prefactor_per_second_at_400_C": 20.0, "log10_rate_constant_per_second": {"r²SCAN+rVV10": [-0.7, 3.9, 6.8], "rev-vdW-DF2": [4.2, 7.7, 9.9], "optB88-vdW": [2.4, 6.4, 8.8], "spread": [4.9, 3.8, 3.1]}}}, "fastest_reaction_by_r²SCAN+rVV10_at_400_C": {"equation": "PhPO₃H₂ → C₆H₆O₃P* + H*, by O–H scission, with the H going to the face's N", "doubts": ["Some of these results are doubtful; see the notes after them."], "sort": "scission of its O–H bond at the face's N", "bader_charge_of_the_gas's_atoms_at_its_end_e": -0.48, "reaction_energy_eV": {"r²SCAN+rVV10": -3.08, "rev-vdW-DF2": -2.61, "optB88-vdW": -2.84, "spread": "0.47 eV (15%)"}, "vibrations": "calculated", "notes_on_the_results": {"doubts": ["No barrier was found on the path to its product, so its rate is an upper limit."]}}}, "Al₂O₃": {"cell": "1.11 nm², 111 atoms before the gas, 1×1 k-points and 540 eV", "doubts": ["Some of these results are doubtful; see the notes after them."], "whole_molecule": {"held_by": "1 bond between its O and the face's Al and 2 hydrogen bonds between its H and the face's O", "shortest_distances_Å": {"its O to the face's Al": 1.84, "its H to the face's O": 1.29}, "its_most_stretched_bond": "O–H, by 18%", "bader_charge_of_the_bound_molecule_e": -0.15, "binding_energy_eV": {"r²SCAN+rVV10": -2.56, "rev-vdW-DF2": -2.33, "optB88-vdW": -2.46, "HSE06-D3(BJ)": -2.55, "ωB97M-V": -2.46, "spread": "0.23 eV (9%)"}, "vibrations": "calculated", "desorption": {"log10_prefactor_per_second_at_400_C": 20.4, "log10_rate_constant_per_second": {"r²SCAN+rVV10": [-3.8, 1.6, 5.0], "rev-vdW-DF2": [-1.6, 3.3, 6.4], "optB88-vdW": [-2.9, 2.3, 5.6], "HSE06-D3(BJ)": [-3.8, 1.6, 5.0], "ωB97M-V": [-2.8, 2.4, 5.6], "spread": [2.2, 1.7, 1.4]}}}, "fastest_reaction_by_r²SCAN+rVV10_at_400_C": {"equation": "OH* + PhPO₃H₂ → C₆H₆O₃P* + H₂O", "sort": "condensation of its O–H with the face's O–H group", "lengths_at_its_top_Å": {"O–H, parting": 1.74, "H–O, forming": 0.99, "Al–O, forming": 2.43}, "reaction_energy_with_the_by_product_in_the_gas_eV": {"r²SCAN+rVV10": -1.33, "rev-vdW-DF2": -1.15, "optB88-vdW": -1.26, "HSE06-D3(BJ)": -1.39, "ωB97M-V": -1.37, "spread": "0.24 eV (18%)"}, "the_same_with_the_product_settled_to_a_lower_form_which_the_rates_do_not_use_eV": {"r²SCAN+rVV10": -1.69, "rev-vdW-DF2": -1.49, "optB88-vdW": -1.67, "HSE06-D3(BJ)": -1.77, "ωB97M-V": -1.82, "spread": "0.33 eV (20%)"}, "desorption_barrier_of_the_by_product_eV": {"r²SCAN+rVV10": 1.13, "rev-vdW-DF2": 1.03, "optB88-vdW": 1.07, "HSE06-D3(BJ)": 1.0, "ωB97M-V": 1.07, "spread": "0.13 eV (12%)"}, "vibrations": "calculated and estimated", "log10_prefactor_per_second_at_400_C": 14.4}, "other_reactions": [{"equation": "PhPO₃H₂ → PC₆H₆O₃* + H*", "r²SCAN+rVV10": {"reaction_energy_eV": -2.56}, "notes_on_the_results": {"doubts": ["No barrier was found.", "At 400 °C its product mostly falls back."]}}, {"equation": "PhPO₃H₂ → C₆H₆O₃P* + H*, by O–H scission", "doubts": ["Some of these results are doubtful; see the notes after them."], "r²SCAN+rVV10": {"reaction_energy_eV": -2.47}, "notes_on_the_results": {"doubts": ["At 400 °C its product mostly falls back.", "Another proposed path, which might be lower, came to nothing in DFT.", "A path with a saddle 0.10 eV lower was passed over, for its poorer product or its other stages.", "Its reaction energy is that of a lower form of the product, to which no way was calculated."]}}], "notes_on_the_results": {"doubts": ["One of the face's protons moved to, or well towards, another atom under the bound molecule. The binding includes that, and no barrier to it was searched for."]}}}, "inhibitor_layers": {"TiN(100)": {"form": "a layer of PC₆H₆O₃ from PhPO₃H₂, held by O–Ti bonds (PhPO₃H₂ → PC₆H₆O₃* + ½ H₂)", "doubts": ["Some of these results are doubtful; see the notes after them."], "molecules_in_the_cell": 8, "molecules_per_nm2": 4.5, "height_Å": 7.8, "bonds_to_the_face": {"O–Ti": {"for_each_molecule": 2.0}}, "share_of_the_face_hidden_from_above": 0.99, "widest_opening_from_above_Å": 0.8, "widest_opening_with_one_missing_Å": 1.4, "energy_of_adding_the_first_eV": {"r²SCAN+rVV10": -3.61, "rev-vdW-DF2": -3.14, "optB88-vdW": -3.41, "spread": "0.47 eV (13%)"}, "loss_by_heat": {"equation": "2 PC₆H₆O₃* → PC₆H₆O₂* + PC₆H₅O₃* + HO*", "doubts": ["An acid's layer on a metal may also decompose by C–H scission, which wasn't searched, and so may go far sooner than this.", "Some of these results are doubtful; see the notes after them."], "vibrations": "calculated and estimated", "notes_on_the_results": {"doubts": ["By r²SCAN+rVV10 at 400 °C its product mostly falls back, so its rate of crossing is an upper limit on its decomposing by this path.", "A stretch of its way has no located saddle, and a higher one may lie there.", "In 2 PC₆H₆O₃* → PC₆H₆O₂* + PC₆H₅O₃* + HO* nothing was followed to the gas. Its products lie where the path ended, which may be far above their lowest places. So the molecule may decompose nearly as fast as it crosses that top."]}}, "notes_on_the_results": {"doubts": ["The program warned of the cell with 7 molecules (density in vacuum).", "The program warned of the cell with 8 molecules (density in vacuum).", "The program warned of the cell with 9 molecules (density in vacuum).", "The program warned of the layer with a hole (density in vacuum)."]}}}, "precursor_on_a_full_layer": {"TiN(100)": {"note": "These take the layer as given, though r²SCAN+rVV10 doesn't show it to stay at 550 °C.", "cell": "1.78 nm², with 288 atoms in the slab and its layer, 2×2 k-points and a cutoff of 540 eV", "doubts": ["Some of these results are doubtful; see the notes after them."], "whole_molecule": {"held_by": "the charge that it has traded with the surface, with no bond or hydrogen bond, going by distances", "shortest_distances_Å": {"its Cl to an inhibitor's H": 2.61}, "height_of_its_Mo_above_the_undisturbed_layer's_highest_heavy_atom_Å": 2.7, "bader_charge_of_the_bound_molecule_e": -0.81, "binding_energy_eV": {"r²SCAN+rVV10": -1.94, "rev-vdW-DF2": -1.49, "optB88-vdW": -1.75, "spread": "0.45 eV (23%)"}, "vibrations": "estimated", "desorption": {"log10_prefactor_per_second_at_400_C": 16.8, "log10_rate_constant_per_second": {"r²SCAN+rVV10": [-0.5, 3.4, 5.8], "rev-vdW-DF2": [3.8, 6.8, 8.6], "optB88-vdW": [1.4, 4.9, 7.0], "spread": [4.3, 3.4, 2.8]}}}, "note_on_the_rates": "They take the molecule to wait as the bound ion, whose coverage isn't known. An empty site's rate, which is an upper limit, has a log10 of -1.6 at 400 °C in r²SCAN+rVV10.", "notes_on_the_results": {"doubts": ["The bound precursor is partly or wholly an ion, with no bond to the face or the layer. Such ions repel, so this binding holds only for about one to a cell, and doesn't show that they would fill the sites. No hybrid checked that transfer of charge, which semilocal functionals tend to overstate."]}}, "Al₂O₃": {"cell": "1.11 nm², with 167 atoms in the slab and its layer, 1×1 k-points and a cutoff of 540 eV", "doubts": ["Some of these results are doubtful; see the notes after them."], "whole_molecule": {"held_by": "no bond or hydrogen bond, going by distances", "shortest_distances_Å": {"its Cl to an inhibitor's H": 2.75}, "height_of_its_Mo_above_the_undisturbed_layer's_highest_heavy_atom_Å": 0.7, "bader_charge_of_the_bound_molecule_e": -0.06, "binding_energy_eV": {"r²SCAN+rVV10": -0.81, "rev-vdW-DF2": -0.72, "optB88-vdW": -0.99, "HSE06-D3(BJ)": -0.98, "spread": "0.27 eV (33%)"}, "vibrations": "estimated", "desorption": {"log10_prefactor_per_second_at_400_C": 16.5, "log10_rate_constant_per_second": {"r²SCAN+rVV10": [10.1, 11.5, 12.4], "rev-vdW-DF2": [10.9, 12.2, 13.0], "optB88-vdW": [8.4, 10.3, 11.4], "HSE06-D3(BJ)": [8.4, 10.3, 11.4], "spread": [2.5, 1.9, 1.6]}}}, "fastest_reaction_by_r²SCAN+rVV10_at_400_C": {"equation": "[C₆H₅O₃P]H* + MoCl₅ → [C₆H₅O₃P]MoCl₄* + HCl, where the inhibitor's group is in square brackets", "doubts": ["Some of these results are doubtful; see the notes after them."], "sort": "an attack at the inhibitor's own O–H", "lengths_at_its_top_Å": {"O–H, parting": 1.42, "H–Cl, forming": 1.42, "Mo–O, forming": 2.08}, "reaction_energy_with_the_by_product_in_the_gas_eV": {"r²SCAN+rVV10": 0.46, "rev-vdW-DF2": 0.66, "optB88-vdW": 0.45, "HSE06-D3(BJ)": 0.39, "spread": "0.27 eV (59%)"}, "vibrations": "estimated", "log10_prefactor_per_second_at_400_C": 12.4, "notes_on_the_results": {"doubts": ["Its product's acid group has another O that could also bond to the Mo. That chelate wasn't searched for, and may be lower.", "In DFT its products didn't keep the equation's bonds while they lay together on the surface, so only their energy apart is given.", "The search took the layer to a lower form. Relaxed alone in r²SCAN+rVV10, it lies 0.32 eV lower for the reaction's top, and that energy counts from it. No barrier to the layer's change was calculated.", "Other bonds changed too, or an inhibitor was pushed up, and the energies include that."]}}, "other_reactions": [{"equation": "MoCl₅ → MoCl₄* + Cl*", "doubts": ["Its way in between the inhibitors wasn't followed all the way from the gas, and may have a higher point.", "Some of these results are doubtful; see the notes after them."], "r²SCAN+rVV10": {"reaction_energy_eV": 0.71}, "notes_on_the_results": {"doubts": ["At 400 °C its product mostly falls back.", "Its saddle wasn't followed down to the reactants and the products.", "Other bonds changed too, or an inhibitor was pushed up, and the energies include that."]}}, {"equation": "O–H* + MoCl₅ → O–MoCl₄* + HCl", "doubts": ["Its way in between the inhibitors wasn't followed all the way from the gas, and may have a higher point.", "Some of these results are doubtful; see the notes after them."], "r²SCAN+rVV10": {"reaction_energy_with_the_by_product_in_the_gas_eV": 1.84}, "notes_on_the_results": {"doubts": ["Other bonds changed too, or an inhibitor was pushed up, and the energies include that."]}}], "notes_on_the_results": {"doubts": ["The search took the layer to a lower form. Relaxed alone in r²SCAN+rVV10, it lies 0.32 eV lower for the bound precursor, and that energy counts from it. No barrier to the layer's change was calculated."]}}}, "precursor_on_a_layer_with_one_molecule_missing": {"TiN(100)": {"note": "These take the layer as given, though r²SCAN+rVV10 doesn't show it to stay at 550 °C.", "cell": "1.78 nm², with 272 atoms in the slab and its layer, 2×2 k-points and a cutoff of 540 eV", "doubts": ["Some of these results are doubtful; see the notes after them."], "whole_molecule": {"held_by": "the charge that it has traded with the surface, with no bond or hydrogen bond, going by distances", "shortest_distances_Å": {"its Cl to an inhibitor's H": 2.51}, "bader_charge_of_the_bound_molecule_e": -0.86, "binding_energy_eV": {"r²SCAN+rVV10": -2.16, "rev-vdW-DF2": -1.66, "optB88-vdW": -1.96, "spread": "0.50 eV (23%)"}, "vibrations": "estimated", "desorption": {"log10_prefactor_per_second_at_400_C": 16.8, "log10_rate_constant_per_second": {"r²SCAN+rVV10": [-2.6, 1.7, 4.5], "rev-vdW-DF2": [2.3, 5.5, 7.6], "optB88-vdW": [-0.7, 3.2, 5.7], "spread": [4.9, 3.8, 3.1]}}}, "note_on_the_rates": "They take the molecule to wait as the bound ion, whose coverage isn't known. An empty site's rate, which is an upper limit, has a log10 of 2.8 at 400 °C in r²SCAN+rVV10.", "other_reactions": [{"equation": "[C₆H₅O₃P]H* + MoCl₅ → [C₆H₅O₃P]MoCl₄* + HCl, where the inhibitor's group is in square brackets", "doubts": ["Some of these results are doubtful; see the notes after them."], "r²SCAN+rVV10": {"reaction_energy_with_the_by_product_in_the_gas_eV": -0.19}, "notes_on_the_results": {"doubts": ["Its saddle wasn't followed down to the reactants and the products."]}}], "notes_on_the_results": {"doubts": ["The bound precursor is partly or wholly an ion, with no bond to the face or the layer. Such ions repel, so this binding holds only for about one to a cell, and doesn't show that they would fill the sites. No hybrid checked that transfer of charge, which semilocal functionals tend to overstate."]}}, "Al₂O₃": {"cell": "1.11 nm², with 153 atoms in the slab and its layer, 1×1 k-points and a cutoff of 540 eV", "doubts": ["Some of these results are doubtful; see the notes after them."], "whole_molecule": {"held_by": "bonding of its Mo to an inhibitor's O and hydrogen bonding of its Cl to an inhibitor's H", "shortest_distances_Å": {"its Cl to an inhibitor's H": 2.13, "its Mo to an inhibitor's O": 2.18}, "height_of_its_Mo_above_the_undisturbed_layer's_highest_heavy_atom_Å": -1.1, "bader_charge_of_the_bound_molecule_e": -0.17, "binding_energy_eV": {"r²SCAN+rVV10": -1.13, "rev-vdW-DF2": -0.86, "optB88-vdW": -1.19, "HSE06-D3(BJ)": -1.26, "spread": "0.40 eV (35%)"}, "vibrations": "estimated", "desorption": {"log10_prefactor_per_second_at_400_C": 19.3, "log10_rate_constant_per_second": {"r²SCAN+rVV10": [8.4, 10.8, 12.3], "rev-vdW-DF2": [11.0, 12.9, "at once"], "optB88-vdW": [7.7, 10.3, 11.9], "HSE06-D3(BJ)": [7.2, 9.9, 11.6], "spread": [3.8, 3.0, null]}}}, "fastest_reaction_by_r²SCAN+rVV10_at_400_C": {"equation": "O–H* + MoCl₅ → O–MoCl₄* + HCl", "doubts": ["Some of these results are doubtful; see the notes after them."], "sort": "exchange of its Cl with the face's O–H", "lengths_at_its_top_Å": {"O–H, parting": 1.18, "H–Cl, forming": 1.57, "Mo–O, forming": 2.19}, "reaction_energy_with_the_by_product_in_the_gas_eV": {"r²SCAN+rVV10": -0.59, "rev-vdW-DF2": -0.35, "optB88-vdW": -0.63, "HSE06-D3(BJ)": -0.8, "spread": "0.45 eV (76%)"}, "desorption_barrier_of_the_by_product_eV": "The products lie under 0.1 eV higher apart than where the path ended, which may be a strained state.", "vibrations": "calculated and from the clean face and estimated", "log10_prefactor_per_second_at_400_C": 13.2, "notes_on_the_results": {"doubts": ["Other bonds changed too, or an inhibitor was pushed up, and the energies include that."]}}, "other_reactions": [{"equation": "MoCl₅ → MoCl₄* + Cl*", "doubts": ["Some of these results are doubtful; see the notes after them."], "r²SCAN+rVV10": {"reaction_energy_eV": 0.59}, "notes_on_the_results": {"doubts": ["At 400 °C its product mostly falls back.", "Its saddle wasn't followed down to the reactants and the products.", "The search met a form of the layer that lies 0.19 eV below the one that it was given, and its energies count from that.", "Other bonds changed too, or an inhibitor was pushed up, and the energies include that."]}}, {"equation": "[C₆H₅O₃P]H* + MoCl₅ → [C₆H₅O₃P]MoCl₄* + HCl, where the inhibitor's group is in square brackets", "doubts": ["Some of these results are doubtful; see the notes after them."], "r²SCAN+rVV10": {"reaction_energy_with_the_by_product_in_the_gas_eV": -0.15}, "notes_on_the_results": {"doubts": ["Its saddle wasn't followed down to the reactants and the products.", "In the learned potential its products didn't keep the equation's bonds while they lay together on the surface, so only their energy apart is given.", "The search met a form of the layer that lies 0.31 eV below the one that it was given, and its energies count from that.", "Other bonds changed too, or an inhibitor was pushed up, and the energies include that."]}}], "notes_on_the_results": {"doubts": ["The search met a form of the layer that lies 0.31 eV below the one that it was given, and its energies count from that.", "D3's coefficients for Mo switch near these structures, by a step of about 0.12 eV for each such atom, so HSE06-D3(BJ)'s values are less sure."]}}}}